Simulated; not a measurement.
{"formula": "Sc3Hf2Sb3", "space_group": "P6_3/mcm", "property": "Mössbauer parameters", "of": {"nucleus": "121Sb"}, "method": {"name": "r²SCAN", "program": "dft", "known_error": "In our tests its isomer shifts missed 16 measured ones by 0.5 mm/s on average, and its quadrupole couplings missed 83 measured ones of various elements, three of them Sb's, by 10% in the median."}, "notes": ["The parameters are for atoms at rest. Velocities are for the γ ray of 37.13 keV. The coupling is eQVzz, for the ground level's tabulated quadrupole moment Q of −543 mb (Stone, IAEA, INDC(NDS)-0833, 2021).", "The isomer shift is against InSb, from the density at the nucleus by a straight line that is fitted to the measured shifts of 16 sites. In our tests that line put InSb itself at +0.47 mm/s, and not at zero. How well it ranks similar crystals hasn't been tested.", "Spin–orbit coupling is left out, which can move the gradients at and beside Hf and Sb. In our tests it moved some heavy elements' by next to nothing, and Bi's in Bi₂Se₃ by over half."], "structure": {"cell": {"a": 8.462, "c": 5.786}, "sites": [["Sc", "6g", 0.255, 0, 0.25], ["Hf", "4d", "1/3", "2/3", 0], ["Sb", "6g", 0.6162, 0, 0.25]], "relaxed_in": "r²SCAN", "starting_structure": "a calculated one from the Alexandria database"}, "values": {"sites": {"Sb": {"isomer_shift_mm_per_s": 2.0, "quadrupole_coupling_mm_per_s": -2.27, "Vzz_1e21_V_per_m2": 5.18, "asymmetry": 0.1, "Vzz_axis": "along c"}}}, "ground_state": {"method": "r²SCAN", "program": "dft", "energy_above_hull_meV_per_atom": 42, "magnetic_order": "none"}, "notes_on_the_results": {"notes": ["By Löwdin's projections, Sb's valence shell holds 1.48 s and 3.83 p electrons, of which the p orbital along the axis of Vzz holds 1.26 electrons, and the two across it 1.29 each on average. These counts move charge from anions to cations, so they compare only between sites with like neighbours, and to about 0.03 electron. In our tests an imbalance of under 0.2 electron followed the gradient poorly. In a few test crystals an s electron was worth about −19 mm/s of shift, and a p electron +1."]}, "run_times": {"this_property": ["r²SCAN single point with electric field gradients (16 atoms, 704 k-points): 27 s on 16 vCPUs (Intel Xeon).", "r²SCAN single point with electric field gradients (16 atoms, 324 k-points): 47 s on 4 vCPUs (Intel Xeon).", "r²SCAN single point (16 atoms, 324 k-points): 1.7 min on 4 vCPUs (Intel Xeon).", "Together these used 17 vCPU-minutes."]}}